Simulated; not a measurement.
{"formula": "CsInPuSe3", "space_group": "P2_1/m", "property": "Bader charges", "method": {"name": "r²SCAN+rVV10, with Bader's analysis of the density", "program": "our DFT code", "known_error": "In our tests on over 100 crystals, our DFT code's and VASP's mean charges of an element differed by 0.01 e in the median, and by about 0.3 e at most, in perchlorates, where our DFT code's match a calculation with all the electrons."}, "notes": ["Sites are numbered by element in the order of the structure's list, and are given only where an element's atoms differ by 0.05 e or more.", "A Bader charge is not an oxidation state: in a salt it's usually smaller, and in an alloy it also counts how the atoms share the space.", "Our own script averages the atoms' charges, and gives any maximum of the density on a bond between two like atoms of a non-metal or metalloid to those atoms.", "Electrons between the atoms, as in an electride, count as an atom's unless the density has a maximum there.", "The values leave out spin–orbit coupling.", "The remaining notes are on the crystal's structure and ground state.", "A partly filled 5f shell has several states in r²SCAN, and a calculation can end in one that is up to 0.1 eV per atom above the lowest, with another gap and another ranking of the magnetic orders.", "r²SCAN puts the filled 5f levels of plutonium too high and the empty ones too low, which can close a gap, and then makes its magnetic order unreliable.", "r²SCAN+rVV10 can give a metal moments that are too large, or that the real one lacks, and can choose the wrong order."], "caution": "The crystal's structure or ground state is in some doubt; see the notes after the results.", "values": {"mean_charges_e": {"Cs": 0.8, "In": 0.63, "Pu": 1.76, "Se": -1.07}, "charges_of_unlike_sites_e": {"Se1": -1.07, "Se2": -1.14, "Se3": -0.99}, "mean_basin_volumes_Å3": {"Cs": 38.3, "In": 24.0, "Pu": 20.9, "Se": 38.0}}, "structure": {"cell": {"a": 9.164, "b": 4.081, "c": 11.488, "beta": 107.7}, "sites": [["Cs", "2e", 0.2416, 0.25, 0.2845], ["In", "2e", 0.1214, 0.25, 0.5723], ["Pu", "2e", 0.6511, 0.25, 0.1519], ["Se", "2e", 0.1116, 0.25, 0.8015], ["Se", "2e", 0.5808, 0.25, 0.8917], ["Se", "2e", 0.6701, 0.25, 0.41]], "relaxed_in": "r²SCAN+rVV10", "starting_structure": "a calculated one from the Alexandria database"}, "ground_state": {"method": "r²SCAN+rVV10", "program": "our DFT code", "energy_above_hull_meV_per_atom": 77, "magnetic_order": "ferromagnetic", "kind_of_order_is_decided_in_this_method": false}, "notes_on_the_results": {"notes": ["The basins leave out 4% of the cell, where the density is under 0.001 electrons per bohr³.", "The remaining notes are on the crystal's structure and ground state.", "The ground state's moments on plutonium are the spins alone, without the orbital moments that spin–orbit coupling brings. The real moments on plutonium, and their order, may be quite different, or they may vanish.", "The magnetic order is undecided, since the lowest states are too close to rank with confidence."]}, "run_times": {"this_property": ["Our DFT code, r²SCAN+rVV10 single point with Bader charges (12 atoms, 240 k-points, spin-polarised): 2.4 min on 16 vCPUs (Intel Xeon)."]}}